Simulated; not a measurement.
{"subject": "a clean grain boundary", "material": "Ir (fcc)", "boundary": "Σ7 (111) twist boundary", "method": "Plane-wave PAW DFT in our DFT code, at 0 K, without vibrations or spin–orbit coupling. The cell is a periodic bicrystal of 84 atoms, with two equivalent boundaries about 13 Å apart. r²SCAN relaxed its atoms (to 0.01 eV/Å, from a shaken start in place of the program's test for saddles) and its third vector, with the other two held at r²SCAN's bulk lattice. The boundary's energy is the bicrystal's excess over the perfect crystal, on the same k-points in the plane. The work of separation is the energy to part one boundary into two faces in the same repeat, so it has no plastic work and no larger reconstruction. The faces are as the cut leaves them, and may keep part of the boundary. r²SCAN relaxed the faces on a coarser mesh, and their energy is on the bicrystal's. The values in PBEsol and RPBE are single points on r²SCAN's structures, scaled evenly to each method's own bulk volume. The bicrystal's mesh has 72 k-points, a Gaussian smearing of 0.15 eV is extrapolated to none, and the smooth cutoff's middle is 570 eV in r²SCAN, 450 eV in PBEsol and 450 eV in RPBE. The search for lower electronic states was on for these energies.", "search": "Potentials only proposed the structures. 6,148 trials, many with annealing, varied the grains' slide and the boundary's number of atoms, in repeats of up to 2 coincidence cells. Most ran on the learned potential NEP89, and the learned potential PET-MAD ranked the best. The first two searches, which were independent, ended on the same energy. r²SCAN relaxed 4 candidates, and this is the lowest that ended soundly, or the simplest within 0.003 J/m² plus 0.7% of it. The cut is the weakest that the potential found among 86 flat and wavy ones.", "lab_check": "This sort missed its lab check, of clean boundaries in metals. The median of three of our higher-energy boundaries stood for a polycrystal. The energies were measured hot, and ours are at 0 K. Works of separation are unchecked.", "our_tests": "These are of samples from all our crystals. Of 62 boundaries searched again, about three times as long and from other seeds, 4 fell by 3 to 5% in energy and no other by over 1%. In 30, grains 1.7 times as thick changed the energy by 1.3% on average (at most 6.5%), and the excess volume by 0.03 Å (10% of its mean). Relaxing 13 again, with no symmetry and the program's own tolerances and test for saddles, left 12 within 0.5%, while one grain of the other transformed. On six, VASP's r²SCAN was within 3% of our DFT code's in the work of separation, and in the energy within 4%, or 0.003 J/m² for a twin of 0.02.", "geometry": {"disorientation_deg": 38.2, "lower_grain's_directions": {"x": "[3-2-1]", "y": "[14-5]"}, "r²SCAN_lattice_constants_A": [3.845, 3.845, 3.845], "in_series": ["twist on (111), at 38.2° (the twist angle)"]}, "boundary_energy_J_m2": {"r²SCAN": 0.9, "PBEsol": 0.942, "RPBE": 0.813}, "work_of_separation_J_m2": {"r²SCAN": 4.19, "PBEsol": 4.46, "RPBE": 3.4}, "agreement": "The methods agree on the sign of the boundary's energy, and span 14% of r²SCAN's value. The methods agree on the sign of the work of separation, and span 25% of r²SCAN's value.", "r²SCAN_form": {"about": "A bond joins atoms within 3.28 Å. An atom is disturbed if its nearest shells, of twelve or more atoms, lie, as a root mean square, over a tenth of the shortest bond from their places in either grain. A hole's radius is the distance from its middle to the nearest nucleus. Counts are for one boundary.", "excess_volume_A3_per_A2": 0.14, "repeat_in_coincidence_cells": 1, "repeat's_area_A2": 44.8, "the_boundary's_plane_is": "no mirror or glide plane", "disturbed_atoms_per_nm2": 31.2, "net_bonds_missing_per_nm2": 6.7, "bonds_cut_in_separation_per_nm2": 40.2, "shortest_distances_A": {"bicrystal": {"Ir–Ir": 2.55}, "bulk": {"Ir–Ir": 2.72}}, "roomiest_hole's_radius_A": {"bicrystal": 1.99, "bulk": 1.92}}, "r²SCAN_sites": {"about": "The 3 most disturbed of the boundary's unlike sites, and then the bulk's.", "columns": ["element", "height_over_the_boundary_A", "in_each_repeat", "bonds", "shortest_bond_A", "mean_bond_A", "voronoi_volume_A3", "bader_charge_e"], "rows": [["Ir", 1.25, 6, 11, 2.55, 2.74, 14.8, 0.0], ["Ir", 1.19, 6, 12, 2.67, 2.76, 14.6, -0.02], ["Ir", 1.08, 2, 12, 2.73, 2.75, 14.7, -0.04], ["Ir", "bulk", null, 12, 2.72, 2.72, 14.2, 0.0]]}, "r²SCAN_other_forms": [{"repeat_in_coincidence_cells": 1, "boundary_energy_J_m2": 0.914, "excess_volume_A3_per_A2": 0.13}, {"repeat_in_coincidence_cells": 1, "boundary_energy_J_m2": 1.078, "excess_volume_A3_per_A2": 0.13}], "r²SCAN_structure": {"about": "The relaxed bicrystal, in Cartesian Å. One boundary lies at z = 13.45, and the other at about 0.", "cell": [[7.193, 0.0, 0.0], [3.597, 6.23, 0.0], [1.101, 2.979, 26.908]], "atoms": ["Ir 6.68 4.74 1.08", "Ir 9.26 3.86 1.18", "Ir 4.61 2.95 1.18", "Ir 2.56 1.20 1.19", "Ir 4.11 5.65 1.24", "Ir 7.19 2.07 1.24", "Ir 5.15 0.29 1.24", "Ir 7.71 3.57 3.38", "Ir 5.14 4.44 3.38", "Ir 7.19 6.23 3.39", "Ir 5.64 1.78 3.40", "Ir 9.77 5.33 3.40", "Ir 1.04 0.90 3.40", "Ir 3.08 2.67 3.42", "Ir 10.28 6.82 5.60", "Ir 5.65 5.93 5.61", "Ir 6.17 3.27 5.61", "Ir 8.22 5.05 5.61", "Ir 4.11 1.48 5.62", "Ir 3.60 4.15 5.62", "Ir 1.54 2.37 5.63", "Ir 2.06 3.86 7.83", "Ir 7.19 2.08 7.83", "Ir 6.68 4.75 7.83", "Ir 2.57 1.18 7.84", "Ir 4.62 2.96 7.84", "Ir 8.73 6.53 7.84", "Ir 4.11 5.64 7.85", "Ir 7.71 3.56 10.03", "Ir 9.75 5.33 10.05", "Ir 5.15 4.45 10.05", "Ir 4.62 7.13 10.06", "Ir 7.20 6.23 10.07", "Ir 5.65 1.79 10.07", "Ir 3.08 2.66 10.07", "Ir 3.60 4.16 12.21", "Ir 5.64 5.93 12.21", "Ir 10.28 6.81 12.21", "Ir 8.23 5.03 12.26", "Ir 6.18 3.28 12.27", "Ir 1.53 2.37 12.27", "Ir 4.11 1.49 12.37", "Ir 7.74 3.57 14.53", "Ir 8.27 6.25 14.63", "Ir 5.15 2.68 14.64", "Ir 2.61 1.77 14.64", "Ir 10.84 7.12 14.69", "Ir 5.68 5.34 14.70", "Ir 3.12 4.47 14.70", "Ir 6.71 2.39 16.84", "Ir 7.24 5.05 16.84", "Ir 2.08 3.26 16.84", "Ir 9.79 5.95 16.85", "Ir 5.19 6.83 16.85", "Ir 4.65 4.15 16.85", "Ir 7.74 7.72 16.87", "Ir 4.15 5.64 19.06", "Ir 6.20 3.86 19.06", "Ir 4.66 8.31 19.06", "Ir 8.77 4.75 19.06", "Ir 3.63 2.97 19.08", "Ir 9.29 7.43 19.08", "Ir 6.72 6.53 19.08", "Ir 5.17 2.68 21.28", "Ir 6.20 8.01 21.28", "Ir 8.26 6.24 21.28", "Ir 3.12 4.46 21.30", "Ir 3.64 7.13 21.30", "Ir 5.69 5.34 21.30", "Ir 7.74 3.57 21.30", "Ir 7.74 7.72 23.49", "Ir 10.30 8.61 23.51", "Ir 7.24 5.06 23.51", "Ir 2.10 3.26 23.51", "Ir 9.81 5.94 23.52", "Ir 5.18 6.82 23.52", "Ir 4.65 4.16 23.52", "Ir 8.77 4.74 25.66", "Ir 6.21 3.87 25.66", "Ir 4.65 8.32 25.67", "Ir 6.74 6.53 25.72", "Ir 9.28 7.44 25.72", "Ir 3.62 2.96 25.73", "Ir 4.15 5.64 25.83"]}, "run_times": ["search for the boundary's low forms, on the learned potential NEP89 (in LAMMPS) and the learned potential PET-MAD, 4 runs: 1,046 to 1,393 s each on 16 vCPUs (AMD EPYC, Intel Xeon).", "r²SCAN relaxation of the bulk, in our DFT code (1 atoms): 14 s on 16 vCPUs (AMD EPYC).", "r²SCAN relaxation of one form of the boundary, with single points of it and of the perfect crystal, in our DFT code, 4 runs (84 to 91 atoms): 634 to 1,462 s each on 16 vCPUs (AMD EPYC).", "r²SCAN single points of the bicrystal and the perfect crystal, in our DFT code, 3 runs (84 to 91 atoms): 1,693 to 1,816 s each on 16 vCPUs (AMD EPYC).", "search for the weakest cut, on the learned potential PET-MAD (84 atoms): 49 s on 16 vCPUs (Intel Xeon).", "r²SCAN relaxation and single point of the cleaved cell, in our DFT code (84 atoms): 1,909 s on 16 vCPUs (AMD EPYC).", "PBEsol relaxation of the bulk, in our DFT code (1 atoms): 16 s on 16 vCPUs (AMD EPYC).", "PBEsol single points of the bicrystal and the perfect crystal, in our DFT code (84 atoms): 831 s on 16 vCPUs (AMD EPYC).", "PBEsol single point of the cleaved cell, in our DFT code (84 atoms): 667 s on 16 vCPUs (AMD EPYC).", "RPBE relaxation of the bulk, in our DFT code (1 atoms): 12 s on 16 vCPUs (AMD EPYC).", "RPBE single points of the bicrystal and the perfect crystal, in our DFT code (84 atoms): 504 s on 16 vCPUs (AMD EPYC).", "RPBE single point of the cleaved cell, in our DFT code (84 atoms): 468 s on 16 vCPUs (AMD EPYC)."]}